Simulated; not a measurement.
{"formula": "Ag2SiTe3", "space_group": "Cmc2_1", "property": "spin–orbit splittings at the band edges", "method": {"name": "r²SCAN with spin–orbit coupling", "program": "dft", "known_error": "In our tests on 11 semiconductors with no atom heavier than tellurium, r²SCAN's split-off energies were typically 5% under the measured ones (in Carrier and Wei, arXiv:cond-mat/0403409), while its gaps are usually too narrow, and its spin splittings have had only one test against measurement (Sakano et al., arXiv:1205.3005)."}, "notes": ["The bands, and so the gap, were made self-consistent with spin–orbit coupling, with no atom moved.", "Coordinates of k are in the reciprocal axes of the conventional cell.", "The remaining notes are on the crystal's structure and ground state.", "r²SCAN+rVV10 puts Cu's and Ag's filled d levels too high, so such a compound's gap is typically 0.6 to 1.1 eV too narrow, and can close."], "values": {"r²SCAN_gap_without_the_coupling_eV": 0.87, "r²SCAN_gap_with_the_coupling_eV": 0.76, "valence_top_at": "near k = (0, 0.03, 0)", "conduction_bottom_at": "near k = (0, 0.01, 0)", "valence_spin_splitting_meV": 30, "valence_spin_splitting_coefficient_α_eV_Å": 0.64, "conduction_spin_splitting_meV": 5, "conduction_spin_splitting_coefficient_α_eV_Å": 0.35}, "structure": {"cell": {"a": 13.09, "b": 7.636, "c": 7.179}, "sites": [["Ag", "8b", 0.159, 0.1581, 0], ["Si", "4a", 0, 0.3399, 0.472], ["Te", "4a", 0, 0.3473, 0.8393], ["Te", "8b", 0.1593, 0.186, 0.3817]], "relaxed_in": "r²SCAN+rVV10", "starting_structure": "a calculated one from the Alexandria database"}, "ground_state": {"method": "r²SCAN+rVV10", "program": "dft", "energy_above_hull_meV_per_atom": 22, "magnetic_order": "none"}, "notes_on_the_results": {"notes": ["Without the coupling, neither edge is a threefold level that lies clear of the other bands, so no split-off energy is given.", "Spins at the valence edge: the band's two branches lie 30 meV apart. The edge lies 0.026 Å⁻¹ from Γ, where time reversal makes them meet, and 8.0 meV higher than the band there. Near Γ they part by 2αk, with a linear coefficient α of 0.64 eV Å along [0 1 0], 0.14 along [1 0 0], and next to nothing at right angles to both. The spins keep mostly to one axis, along [1 0 0]. Their component along it makes up 99% of their squared length, with each direction of k weighted by its splitting squared. But the spin–orbit field that splits the branches keeps less to one axis than the spins do, since they follow it more fully along some axes than along others. The field's share, which is the largest α² over the sum of α² along α's three principal axes, is 96%, and counts as the overall share. Rashba's pattern makes up 61% of the spins' squared length, with the same weights.", "Spins at the conduction edge: the band's two branches lie 5.4 meV apart. The edge lies 0.009 Å⁻¹ from Γ, where time reversal makes them meet, and 1.5 meV lower than the band there. Near Γ they part by 2αk, with a linear coefficient α of 0.35 eV Å across [0 0 1] and next to nothing along it. The spins turn the opposite way to k as k goes round the point, in Dresselhaus's pattern. Their component along any one axis makes up at most 53% of their squared length, with each direction of k weighted by its splitting squared. Rashba's pattern makes up 0% of the spins' squared length, with the same weights.", "The remaining notes are on the crystal's structure and ground state.", "Another structure of this formula, one built by analogy with a form of Ag₂SiS₃, in space group P2_1/c, lies 7 meV per atom below the crystal."]}, "run_times": {"this_property": ["r²SCAN single point, 2 runs (12 atoms): 13 s (36 k-points) and 26 s (120 k-points) on 4 vCPUs (AMD EPYC).", "r²SCAN single point with band energies (12 atoms, 72 k-points, bands at 76 k-points): 19 s on 16 vCPUs (AMD EPYC).", "r²SCAN single point with band energies, 2 runs (12 atoms, 72 k-points): 18 s (bands at 7 k-points) and 19 s (bands at 11 k-points) on 4 vCPUs (AMD EPYC).", "r²SCAN+SOC single point with band energies (12 atoms, 48 k-points, with a search for the band edges over many further k-points): 74 s on 16 vCPUs (AMD EPYC).", "Together these used 30 vCPU-minutes."]}}